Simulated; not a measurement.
{"formula": "BaZrS3", "space_group": "Pnma", "property": "the electronic and static permittivities, Born charges and optical vibrations at Γ", "method": {"name": "the dielectric response, starting from the crystal as relaxed in revPBE", "program": "our DFT code", "run_in": "revPBE", "as_run": ["Our DFT code calculated the response to a field and the vibrations at Γ by perturbation theory in revPBE, for the relaxed crystal."], "by_quantity": ["birefringence: revPBE, of the electrons alone, at long wavelengths; in size", "refractive index: revPBE, of the electrons alone, at long wavelengths"], "in_general": "Perturbation theory gives the electronic permittivity and, except in most magnets, the Born charges. Where it can't take the ground state's functional, another stands in. Harmonic vibrations give the ions' part. Against measurements, r²SCAN's electronic permittivity was typically 5% off (HSE06's 2%), at worst 31% high or 66% low, and the top frequency 3%. Across 120 crystals, r²SCAN's static permittivity was typically 4% off below 20, and 21% above. Our DFT code gives the electrons' response and force constants. A repeat uses VASP. Our own scripts take slopes where runs give only forces or Berry phases, impose symmetry and sum rules, find the modes, and apply Gonze and Lee's formulas.", "caveats": ["In our tests r²SCAN's ε∞ was 7% above measurement in GaAs, but 29% in Cu₂O, whose band edge has d states."]}, "notes": ["Our DFT code calculated the response to a field and the vibrations at Γ by perturbation theory in revPBE, for the relaxed crystal."], "caution": "Some of these results are doubtful; see the notes after them.", "structure": {"cell": {"a": 7.211, "b": 10.098, "c": 7.087}, "sites": [["Ba", "4c", 0.0497, 0.25, 0.4891], ["Zr", "4a", 0, 0, 0], ["S", "4c", 0.4924, 0.25, 0.5641], ["S", "8d", 0.2117, 0.5336, 0.7117]], "relaxed_in": "revPBE", "starting_structure": "a calculated one from the Materials Project"}, "values": {"electronic_permittivity": 9.18, "static_permittivity": 119.9, "refractive_index": 3.03, "birefringence": 0.032, "lowest_optical_vibration_at_Γ_in_cm⁻¹": 41, "highest_vibration_at_Γ_without_the_longitudinal_shift_in_cm⁻¹": 397, "highest_vibration_at_Γ_with_the_longitudinal_shift_in_cm⁻¹": 397}, "notes_on_the_results": {"notes": ["Electronic permittivity ε∞, with the ions held: 9.22 along a, 9.26 along b and 9.07 along c, with a mean of 9.18. Well below the gap and above the vibrations, the mean gives a refractive index of 3.030, and the birefringence is 0.032. In revPBE, whose gaps are usually too narrow, the least direct gap is only 1.12 eV, so the index and the figures that follow from it may be too large. In our tests r²SCAN's ε∞ was 7% above measurement in GaAs, but 29% in Cu₂O, whose band edge has d states.", "Born charges in e, as means over directions: Ba +2.73, Zr +7.75, S1 −3.51 (principal values −6.36, −2.22 and −1.93), S2 −3.49 (principal values −6.25, −2.13 and −2.08).", "Static permittivity, with the ions free and the cell held: 105 along a, 117 along b and 138 along c, with a mean of 120. Of the 111 that the ions add to the mean, 29.7 comes from the vibration at 51 cm⁻¹ (kinetic energy 72% Zr and 19% Ba), 18.4 from that at 63 cm⁻¹ (64% Zr, 25% Ba and 11% S) and 15.2 from that at 41 cm⁻¹ (86% Zr). The polar vibrations' mean frequency, weighted by what each adds and taken over inverse squares, is 61 cm⁻¹.", "Optical vibrations at Γ, without the longitudinal shift, run from 41 to 397 cm⁻¹, and number 57. The lowest one's kinetic energy is 86% Zr, and the highest one's 100% S. With the field that a long polar wave brings, the polar vibrations reach 366 cm⁻¹ at most, so the highest frequency is still the 397 of one that isn't polar."], "on_the_method": {"caveats": ["In revPBE, whose gaps are usually too narrow, the least direct gap is only 1.12 eV, so the index and the figures that follow from it may be too large."]}}, "run_times": {"this_calculation": ["Our DFT code, revPBE DFPT Γ-point phonons, permittivity and Born charges with their ground state (20 atoms, 54 k-points, 245-point k-mesh for the density and further k-points of its own for the field's response): 8.7 min on 16 vCPUs (Intel Xeon).", "Our DFT code, revPBE DFPT Γ-point phonons with their ground state (20 atoms, 200 k-points): 2.5 min on 16 vCPUs (AMD EPYC).", "Together these used 3.0 vCPU-hours."]}}